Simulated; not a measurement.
{"formula": "Na2In2IrO6", "space_group": "C2/m", "property": "relaxed structure and formation energy", "method": {"name": "r²SCAN", "program": "Our DFT code, and our DFT code for spin–orbit coupling, in r²SCAN's locally collinear form", "known_error": "On oxides and halides in our tests, it missed measured formation enthalpies by 0.07 eV per atom and volumes by 1% on average. Its competing phases and elements may have used any of our builds. Put on one zero, their energies agreed within 0.13 meV per atom in nine of ten, but about one magnetic run in fifty ended in another state."}, "notes": ["A learned potential took the relaxation's first steps, and DFT finished it. No distortion of lower symmetry was looked for, except any that an order of spins or orbitals brings, so the crystal may be unstable against one.", "The values with spin–orbit coupling rest on a further run, with no atom moved and the spins started along c. All the others leave it out. In our tests on six compounds, our DFT code and VASP differed by 0.01 eV per atom on average in the coupling's effect on the formation energy.", "The hull is built from a list of measured and predicted phases of these elements, in the same method. Most of those were relaxed by a learned potential and then loosely by DFT, which in a few left the potential's cell as it was.", "In our tests the cohesive energies of 22 transition metals missed by 0.4 eV per atom on average, and a compound carries its elements' errors in proportion.", "A label such as O1 counts that element's sites, in the structure's order.", "The formation energy is relative to bcc Na, tetragonal In, fcc Ir and O₂ molecules.", "Our list of phases has no other structure of this formula, so none was compared.", "Its two gaps alone don't show whether spin–orbit coupling has inverted the bands.", "The magnetic orders were compared without spin–orbit coupling, which is strong on Ir, and can change which is lowest.", "r²SCAN can choose the wrong magnetic order, or give one to a crystal that really has none."], "caution": "Some of these results are doubtful; see the notes after them.", "values": {"formation_energy_eV_per_atom": -1.552, "energy_above_hull_meV_per_atom": 74, "cohesive_energy_eV_per_atom": 4.38, "band_gap_eV": 0.07, "gap_is_direct": false, "least_direct_gap_eV": 0.19, "density_g_per_cm3": 6.48, "volume_Å3_per_atom": 13.13, "magnetic_order": "ferromagnetic", "kind_of_order_is_decided_in_this_method": false, "net_moment_μB_per_formula_unit": 1.0, "formation_energy_with_spin_orbit_eV_per_atom": -1.567, "band_gap_with_spin_orbit_eV": 0.38, "dimensions_of_bonding": 3, "is_polar": false, "nearest_neighbours_Å": {"Ir–O": 2.02, "In–O": 2.17, "Na–O": 2.38}, "neighbours": {"Na": "6 O (2 at 2.38, 2 at 2.40 and 2 at 2.61 Å) [NaO₆ octahedron, angles 78 to 101°]", "In": "6 O (2 at 2.17, 2 at 2.19 and 2 at 2.22 Å) [InO₆ octahedron, angles 77 to 100°]", "Ir": "6 O (4 at 2.02 and 2 at 2.05 Å) [IrO₆ octahedron, angles 85 to 95°]", "O1": "1 Ir at 2.05 Å, 2 In at 2.17 Å and 2 Na at 2.38 Å", "O2": "1 Ir at 2.02 Å, 2 In at 2.19 and 2.22 Å and 2 Na at 2.40 and 2.61 Å"}, "shortest_distances_of_other_pairs_Å": {"Na–Na": 3.06, "In–In": 3.08, "In–Ir": 3.2, "Na–Ir": 3.23, "Na–In": 3.3}, "lowest_mixture_of_other_formulas": [{"formula": "NaInO2", "space_group": "R-3m", "share_of_atoms": 0.727, "formation_energy_eV_per_atom": -1.88, "structure_is_from": "the Materials Project"}, {"formula": "IrO2", "space_group": "P4_2/mnm", "share_of_atoms": 0.273, "formation_energy_eV_per_atom": -0.949, "structure_is_from": "the Materials Project"}], "energy_above_that_mixture_meV_per_atom": 74}, "structure": {"cell": {"a": 5.622, "b": 9.478, "c": 5.701, "beta": 108.08}, "sites": [["Na", "4g", 0, 0.1612, 0], ["In", "4h", 0, 0.3376, 0.5], ["Ir", "2c", 0, 0, 0.5], ["O", "4i", 0.2451, 0, 0.2986], ["O", "8j", 0.2158, 0.1572, 0.6961]], "relaxed_in": "r²SCAN", "before_relaxation": {"source": "a calculated one from the Alexandria database", "space_group": "C2/m", "cell": {"a": 5.684, "b": 9.658, "c": 5.799, "beta": 107.55}, "sites": [["Na", "4g", 0, 0.1603, 0], ["In", "4h", 0, 0.3364, 0.5], ["Ir", "2c", 0, 0, 0.5], ["O", "4i", 0.2435, 0, 0.3034], ["O", "8j", 0.2118, 0.157, 0.6957]]}}, "notes_on_the_results": {"notes": ["Another state ties with parallel spins, which are shown by convention.", "Through its 6 O, Na shares edges with 3 Na, 4 In and 2 Ir, and corners with 4 In and 2 Ir. Through its 6 O, In shares edges with 4 Na, 3 In and 3 Ir, and corners with 4 Na. Through its 6 O, Ir shares edges with 4 Na and 6 In, and corners with 4 Na.", "The magnetic order is undecided, since the lowest states are too close to rank with confidence.", "The band gap is indirect, from the zone-boundary point k = (0, 1, 0) to a point near k = (0.33, 0, −0.42). Both edges of the gap belong to the minority spin. The least direct gap within one spin lies at a point near k = (0.36, 0, −0.48). Here k is in the reciprocal axes of the conventional cell.", "Without a U, the gap in r²SCAN of a compound with moments on an open d shell can be several times too narrow.", "Spin–orbit coupling takes its largest spin moment from 0.51 to 0.14 μB.", "The two runs' gaps are 0.38 eV with the coupling and 0.10 eV without it. The gap with the coupling is given as it stands, so its difference from the ground state's own gap includes the change of PAW data. The spins' common axis was held where it started, and another may be lower in energy.", "With spin–orbit coupling, Ir's spin density can point many ways within each atom, and r²SCAN has no unique form for that. The run with it takes the locally collinear form, which follows the spin's direction at each point. The gap and Ir's spin can depend strongly on that choice, and on the code. The projected form, which is our DFT code's default and takes only the spin along one axis, tends to give narrower gaps, and the multicollinear form wider ones. None is known to be the most accurate. We haven't tested this form's energies or densities of states against another code."]}, "run_times": {"relaxation_and_ground_state": ["The learned potential PET-MAD, first guess at the structure, which DFT may not use (11 atoms): 13 s on 4 vCPUs (Intel Xeon).", "Our DFT code, r²SCAN single point, 2 runs (11 atoms): 12 s (192 k-points, light settings) and 49 s (64 k-points, spin-polarised) on 4 vCPUs (Intel Xeon).", "Our DFT code, r²SCAN single point, 10 runs (spin-polarised): from 4 s (11 atoms, 192 k-points, light settings) to 35 s (11 atoms, 648 k-points) on 16 vCPUs, summing to 3.1 min.", "Our DFT code, r²SCAN relaxation (11 atoms, 256 k-points, spin-polarised, 11 steps): 32 s on 16 vCPUs (Intel Xeon).", "Our DFT code, r²SCAN single point with band energies, 3 runs (11 atoms, 648 k-points, spin-polarised): from 21 s (bands at 10 k-points) to 41 s (bands at 455 k-points) on 16 vCPUs (Intel Xeon), summing to 95 s.", "Our DFT code, r²SCAN single point with band energies (11 atoms, 192 k-points, bands at 17 k-points, spin-polarised): 96 s on 4 vCPUs (Intel Xeon).", "Our DFT code, r²SCAN+SOC single point with band energies (11 atoms, 192 k-points, bands at 17 k-points, with a search for the band edges over many further k-points): 11 min on 4 vCPUs (Intel Xeon).", "Together these used 2.3 vCPU-hours."]}}